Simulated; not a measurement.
{"formula": "K5PuO6", "space_group": "C2/m", "property": "refractive index and optical absorption", "method": {"name": "r²SCAN by independent particles, moved to HSE06's gap, without excitons, local fields, phonons or spin–orbit coupling", "program": "dft", "known_error": "We have no test on magnets, and in our tests on 54 other crystals with direct gaps over 1.2 eV, it missed the refractive index measured below the gap by 3% on average."}, "notes": ["In a magnet one shift for all transitions is crude, and those within an ion's own shell, which colour many such crystals, are missing. With Pu, spin–orbit coupling could lower the edge by anything from almost nothing to about 1.2 eV, and no value from this spectrum is corrected for that. If p, d or f levels of Pu form a band edge, spin–orbit coupling mixes them, which can brighten a weak or forbidden transition, though not one that parity forbids. r²SCAN misplaces the f levels of Pu, so the transitions from or to them are unreliable.", "Spin–orbit coupling, which is left out, splits a partly filled f shell, and may change the gap and this spectrum markedly.", "The onsets share the error of HSE06's gap. We have no test on such magnets, and in our tests on four magnetic dioxides of actinides HSE06 missed the measured gap by 0.3 eV on average.", "The remaining notes are on the crystal's structure and ground state.", "A partly filled 5f shell has several states in r²SCAN, and a calculation can end in one that is up to 0.1 eV per atom above the lowest, with another gap and another ranking of the magnetic orders.", "r²SCAN puts the filled 5f levels of plutonium too high and the empty ones too low, so the real gap may be much wider than r²SCAN's, as it was by 1.5 to 2 eV in our tests of three dioxides.", "With spin–orbit coupling a gap in r²SCAN is usually too narrow, so it needn't be nearer the real one than the gap without.", "r²SCAN can choose the wrong magnetic order, or give one to a crystal that really has none."], "caution": "The crystal's structure or ground state is in some doubt; see the notes after the results.", "values": {"refractive_index_at_long_wavelengths": 1.86, "electronic_permittivity": 3.46, "refractive_index_at_589_nm": 1.93, "refractive_index_at_589_nm_by_polarisation": {"at 16° from a": 1.92, "along b": 1.93, "at 37° from c": 1.95}, "birefringence_at_long_wavelengths": 0.017, "birefringence_at_589_nm": 0.023, "abbe_number": 14, "onset_of_direct_absorption_at_1_per_μm_eV": 3.61, "onset_above_band_gap_eV": 0.07, "onset_of_direct_absorption_at_10_per_μm_eV": 3.68, "direct_absorption_at_589_nm_per_μm": 0, "efficiency_of_an_ideal_solar_cell_0.5_μm_thick_by_direct_absorption_percent": 0.9}, "structure": {"cell": {"a": 6.493, "b": 11.094, "c": 6.332, "beta": 110.58}, "sites": [["K", "2a", 0, 0, 0], ["K", "4g", 0, 0.3298, 0], ["K", "4h", 0, 0.1659, 0.5], ["Pu", "2d", 0, 0.5, 0.5], ["O", "4i", 0.3138, 0, 0.6942], ["O", "8j", 0.1946, 0.3711, 0.7008]], "relaxed_in": "r²SCAN", "starting_structure": "a calculated one from the Alexandria database"}, "ground_state": {"method": "r²SCAN", "program": "dft", "energy_above_hull_meV_per_atom": 0, "magnetic_order": "ferromagnetic", "kind_of_order_is_decided_in_this_method": false}, "notes_on_the_results": {"notes": ["Every transition is moved up by 1.13 eV, which makes the least direct gap 3.56 eV, as in HSE06. That is also its band gap, to within 0.02 eV.", "The transition across r²SCAN's least direct gap, at Γ, is forbidden or nearly so: its Kane energy 2|p|²/m is under 0.01 eV. The first transition at that point whose mean Kane energy is 1 eV or more lies 2.76 eV higher.", "The polarisations' onsets lie close together: their spread, from where one reaches 1 per μm to where all do, is 0.04 eV.", "Up to 11 eV, the mean ε₂, smoothed by 0.1 eV, has 5 peaks, of which the lowest in energy and the most prominent are 4.2 at 3.9 eV, 5.7 at 6.1 eV, 6.1 at 6.9 eV and 2.9 at 7.9 eV.", "The remaining notes are on the crystal's structure and ground state.", "The ground state's moments on plutonium are the spins alone, without the orbital moments that spin–orbit coupling brings. The real moments on plutonium, and their order, may be quite different, or they may vanish.", "The magnetic order is undecided, since the lowest states are too close to rank with confidence."]}, "run_times": {"this_property": ["HSE06 single point with band energies, 2 runs (12 atoms, 36 k-points, bands at 4 k-points, spin-polarised): 2.0 to 2.4 min each on 16 vCPUs (AMD EPYC).", "PBEsol+U single point, 2 runs (12 atoms, 18 k-points, spin-polarised): 10 to 14 s each on 4 vCPUs (Intel Xeon).", "PBEsol+U search for the lowest filling of the orbitals (12 atoms, 18 k-points, spin-polarised, light settings): 66 s on 4 vCPUs (Intel Xeon).", "r²SCAN single point with independent-particle optics, 2 runs (12 atoms, 192 k-points, spin-polarised): 25 s (1 k-point for the optics, 31 empty bands) and 3.0 min (55 empty bands, k·p interpolation between the k-points) on 16 vCPUs (AMD EPYC).", "Together these used 2.2 vCPU-hours."]}}